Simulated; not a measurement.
{"material": "WIr₃ on 4H-SiC(000-1)", "family": "contacts to silicon carbide", "design": {"semiconductor": "4H-SiC", "face": "(000-1)", "contact": "WIr3"}, "name": "WIr₃ on 4H-SiC(000-1)", "semiconductor": "4H-SiC", "semiconductor_face": "(000-1)", "contact": "WIr3", "contact_structure": "relaxed from COD 1538094", "contact_space_group": "P6_3/mmc", "spin": "none, so any magnetic order is left out", "terminating_element": null, "segregated_element": null, "method": "Periodic cells of alternating semiconductor and contact, each with two interfaces and its own orientation of the contact, which takes the strain. The learned potential PET-MAD chose each cell's endings and arrangement. Our DFT code then relaxed all but the semiconductor's middle in r²SCAN (PAW, 480 eV). A barrier joins r²SCAN's Fermi level to the bulk's HSE06 band edges through the electrostatic potential in that middle, with spin–orbit coupling in the valence edge. It is the named face's, and the interface energy is the mean of that face's and the opposite one's. The interface energy is against the bulk semiconductor and the strained contact, whose strain energy is the learned potential's, at the chemical potentials given, which are in the middle of any range that is left free, and against the pure element for any added atoms. That with no reservoir has each cell at the potentials that favour it least, of those that the two crystals allow. A relaxation has settled once its forces are under 0.12 eV/Å and the next step promises under 0.03 eV, or once they are under 0.35 eV/Å and two steps have gained under 0.03 eV.", "check_against_measurements": {"summary": "This method failed its comparison with measurements on such contacts. Against 8 published barriers of cleanly laid or reacted contacts on bare 6H-SiC, it was 0.39 eV off (root mean square), and 0.18 eV too high on average. Seven more, on oxygen-covered 3C-SiC, were 0.71 eV too low. Over all 15, the difference between two contacts was 0.51 eV off, which is worse than the 0.41 eV of predicting none, and had the right sign in only 12 of 23 pairs that differ by 0.2 eV or more. Most compounds, and interface energies, are unchecked. The calculated gaps are 0.11 to 0.14 eV under the measured ones in Hara's thesis (Kyoto University). So these values are this method's, and aren't known to be a real contact's.", "properties": {}}, "notes": ["with one cell, the barrier is that of the arrangement found, and another search could give a different one", "on this polar face the barrier is rough, as the potential's slope in the semiconductor's middle is followed in a straight line to the face", "every interface is clean and at 0 K; the search lets the outer 3 to 4 Å of each crystal mix, which for a reactive metal can take up most or all of the contact, as that may be only 11 Å thick", "the search is short and can miss the lowest arrangement, and the barriers have no image lowering or band bending", "the k-mesh is shifted to leave out the zone's centre, so states at a band's very edge aren't sampled; a negative barrier means that the Fermi level lies in the band, and its size is rough", "VASP supplied the band edges' small steps from the k-mesh to the true extrema, and the spin–orbit shift", "the search could add or remove outer atoms, so the element that meets the contact needn't be the one that usually ends this face"], "electron_barrier_eV": 2.49, "hole_barrier_eV": 0.65, "hse06_band_gap_eV": 3.14, "interface_energy_J_per_m2": 0.89, "interface_energy_with_no_reservoir_J_per_m2": 1.83, "values_are": "means over the cells", "cells_without_a_result": 0, "barrier_standard_error_eV": 0.27, "barrier_standard_error_is": "from the 0.27 eV by which such a contact's cells usually scatter", "chemical_potentials_against_the_elements_eV": {"Si": -0.36, "C": -0.36, "W": -0.73, "Ir": -0.24}, "cells": [{"contact_face": "(0001)", "contact_strains_percent": [-3.3, -3.3], "area_angstrom2": 24.6, "formula": "C24Ir18Si28W4", "electron_barrier_eV": 2.49, "hole_barrier_eV": 0.65, "interface_energy_J_per_m2": 0.89, "rough_electron_barrier_at_the_opposite_face_eV": 2.06, "k_mesh": [6, 6, 1], "largest_force_eV_per_angstrom": 0.102, "relaxation_settled": true, "thickest_mixed_layer_angstrom": 0.3, "contact_atoms": 22, "contact_atoms_over_3.6_angstrom_from_the_semiconductors": 10, "structure_from_the_learned_potential": {"lattice_angstrom": [[4.614, 2.664, 0.0], [-4.614, 2.664, 0.0], [1.521, 0.893, 35.61]], "species": ["W", "Ir", "Ir", "Ir", "Si", "Ir", "Ir", "Ir", "Si", "Si", "Si", "C", "C", "C", "Si", "Si", "Si", "C", "C", "C", "Si", "Si", "Si", "C", "C", "C", "Si", "Si", "Si", "C", "C", "C", "Si", "Si", "Si", "C", "C", "C", "Si", "Si", "Si", "C", "C", "C", "Si", "Si", "Si", "C", "C", "C", "Si", "Si", "Si", "C", "C", "C", "Si", "Si", "Ir", "Ir", "Ir", "Si", "Ir", "Ir", "Ir", "W", "Ir", "Ir", "Ir", "W", "Ir", "Ir", "Ir", "W"], "cartesian_positions_angstrom": [[-1.52, 4.442, -15.03], [0.735, 3.113, -15.095], [-1.499, 1.73, -15.094], [0.816, 0.488, -15.092], [-3.062, 1.776, -13.074], [1.542, 2.079, -12.755], [-0.495, 0.298, -12.758], [-1.02, 2.954, -12.753], [1.546, 2.644, -10.419], [4.59, 2.674, -10.419], [-1.52, 2.686, -10.418], [-1.552, 0.903, -9.758], [0.019, 3.562, -9.758], [-3.078, 3.536, -9.758], [3.072, 3.558, -7.876], [-3.077, 3.551, -7.876], [0.005, 3.558, -7.875], [-1.538, 4.443, -7.252], [-0.001, 1.78, -7.25], [1.538, 4.444, -7.241], [0.0, 1.778, -5.358], [1.538, 4.442, -5.355], [-1.537, 4.441, -5.358], [1.538, 0.89, -4.718], [-1.538, 0.889, -4.719], [0.0, 3.553, -4.718], [1.538, 0.888, -2.832], [-1.538, 0.888, -2.832], [0.0, 3.552, -2.832], [-1.538, 2.664, -2.209], [0.0, 0.0, -2.209], [1.538, 2.664, -2.209], [-1.538, 2.664, -0.315], [0.0, 0.0, -0.315], [1.538, 2.664, -0.315], [1.538, 0.888, 0.315], [-1.538, 0.888, 0.315], [0.0, 3.552, 0.315], [1.538, 0.888, 2.203], [-1.538, 0.888, 2.203], [0.0, 3.552, 2.203], [0.0, 1.776, 2.826], [1.538, 4.44, 2.826], [-1.538, 4.44, 2.826], [-0.0, 1.77, 4.728], [1.533, 4.44, 4.728], [-1.536, 4.44, 4.728], [1.546, 0.891, 5.351], [-1.548, 0.892, 5.35], [-0.002, 3.539, 5.348], [-0.002, 3.607, 7.262], [-1.487, 0.86, 7.264], [-3.125, 3.519, 7.265], [-4.614, 2.661, 7.797], [1.538, 2.663, 7.854], [-1.538, 2.662, 7.865], [1.539, 2.67, 9.684], [-1.536, 2.669, 9.705], [2.072, 1.208, 11.431], [0.007, 2.938, 11.435], [-2.074, 1.197, 11.434], [0.003, 0.007, 11.788], [0.755, 1.37, 13.814], [0.808, 4.002, 13.814], [3.059, 2.643, 13.815], [-1.534, 2.672, 13.841], [2.301, 1.342, 16.048], [0.007, 2.677, 16.048], [-2.302, 1.329, 16.048], [0.002, 0.008, 16.044], [0.778, 1.339, 18.299], [0.77, 3.997, 18.299], [3.073, 2.678, 18.3], [-1.535, 2.673, 18.307]]}, "structure_relaxed_in_r2scan": {"lattice_angstrom": [[4.614, 2.664, 0.0], [-4.614, 2.664, 0.0], [1.514, 0.875, 35.574]], "species": ["W", "Ir", "Ir", "Ir", "Si", "Ir", "Ir", "Ir", "Si", "Si", "Si", "C", "C", "C", "Si", "Si", "Si", "C", "C", "C", "Si", "Si", "Si", "C", "C", "C", "Si", "Si", "Si", "C", "C", "C", "Si", "Si", "Si", "C", "C", "C", "Si", "Si", "Si", "C", "C", "C", "Si", "Si", "Si", "C", "C", "C", "Si", "Si", "Si", "C", "C", "C", "Si", "Si", "Ir", "Ir", "Ir", "Si", "Ir", "Ir", "Ir", "W", "Ir", "Ir", "Ir", "W", "Ir", "Ir", "Ir", "W"], "cartesian_positions_angstrom": [[-1.515, 4.451, -14.956], [0.739, 3.134, -15.108], [-1.499, 1.742, -15.1], [0.829, 0.496, -15.114], [-3.048, 1.79, -13.038], [1.548, 2.093, -12.772], [-0.477, 0.311, -12.774], [-1.002, 2.965, -12.761], [1.548, 2.639, -10.417], [4.591, 2.669, -10.418], [-1.523, 2.68, -10.412], [-1.554, 0.9, -9.766], [0.021, 3.559, -9.769], [-3.078, 3.529, -9.765], [3.071, 3.555, -7.874], [-3.077, 3.544, -7.874], [0.006, 3.553, -7.875], [-1.538, 4.439, -7.255], [0.0, 1.775, -7.252], [1.538, 4.438, -7.238], [-0.0, 1.775, -5.355], [1.538, 4.439, -5.349], [-1.537, 4.438, -5.356], [1.538, 0.888, -4.723], [-1.537, 0.886, -4.723], [-0.0, 3.551, -4.722], [1.538, 0.888, -2.832], [-1.538, 0.888, -2.832], [0.0, 3.552, -2.832], [-1.538, 2.664, -2.209], [0.0, 0.0, -2.209], [1.538, 2.664, -2.209], [-1.538, 2.664, -0.315], [0.0, 0.0, -0.315], [1.538, 2.664, -0.315], [1.538, 0.888, 0.315], [-1.538, 0.888, 0.315], [0.0, 3.552, 0.315], [1.538, 0.888, 2.203], [-1.538, 0.888, 2.203], [0.0, 3.552, 2.203], [0.0, 1.776, 2.826], [1.538, 4.44, 2.826], [-1.538, 4.44, 2.826], [-0.0, 1.773, 4.724], [1.535, 4.441, 4.725], [-1.535, 4.441, 4.725], [1.546, 0.892, 5.351], [-1.545, 0.894, 5.351], [-0.001, 3.543, 5.351], [-0.001, 3.602, 7.25], [-1.494, 0.866, 7.251], [-3.115, 3.526, 7.252], [-4.612, 2.665, 7.811], [1.538, 2.665, 7.848], [-1.536, 2.664, 7.863], [1.538, 2.669, 9.662], [-1.536, 2.665, 9.69], [2.087, 1.212, 11.442], [0.005, 2.913, 11.451], [-2.09, 1.204, 11.446], [-0.0, 0.001, 11.734], [0.741, 1.363, 13.796], [0.806, 4.01, 13.801], [3.062, 2.632, 13.802], [-1.542, 2.669, 13.778], [2.293, 1.334, 16.036], [0.004, 2.672, 16.035], [-2.31, 1.324, 16.026], [0.001, 0.003, 16.015], [0.773, 1.341, 18.258], [0.772, 3.992, 18.255], [3.071, 2.67, 18.256], [-1.54, 2.665, 18.288]]}}], "notes_on_the_results": {"notes": ["the search could add or remove atoms at the chemical potentials given, as if from a reservoir, and the interface energy includes what that gained; had the two crystals been their only source, with pure elements left over, the same cells would give 1.83 J/m², or less if those elements reacted in turn"]}, "run_times": ["structure search with the learned potential PET-MAD, 2 runs (74 to 150 atoms): 375 to 901 s each on 16 vCPUs (AMD EPYC).", "r²SCAN relaxation in our DFT code (74 atoms): 142 s on 16 vCPUs (AMD EPYC).", "r²SCAN single point in our DFT code (74 atoms): 273 s on 16 vCPUs (AMD EPYC)."]}